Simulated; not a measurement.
{"formula": "Ni2PdGe4", "space_group": "R-3m", "property": "relaxed structure and formation energy", "method": {"name": "r²SCAN", "program": "dft", "known_error": "On alloys and other crystals with few anions or none in our tests, it missed measured formation enthalpies by 0.05 eV per atom and volumes by 1.5% on average. Its competing phases and elements may have used any of our builds. Put on one zero, their energies agreed within 0.13 meV per atom in nine of ten, but about one magnetic run in fifty ended in another state."}, "notes": ["A learned potential took the relaxation's first steps, and DFT finished it. No distortion of lower symmetry was looked for, except any that an order of spins or orbitals brings, so the crystal may be unstable against one.", "The hull is built from a list of measured and predicted phases of these elements, in the same method. Most of those were relaxed by a learned potential and then loosely by DFT, which in a few left the potential's cell as it was.", "In our tests the cohesive energies of 22 transition metals missed by 0.4 eV per atom on average, and a compound carries its elements' errors in proportion.", "The states at the Fermi level are averaged over about 0.1 eV.", "A label such as Ge1 counts that element's sites, in the structure's order.", "Our list of phases has no other structure of this formula, so none was compared."], "structure": {"cell": {"a": 3.808, "c": 25.396}, "sites": [["Ni", "6c", 0, 0, 0.1013], ["Pd", "3a", 0, 0, 0], ["Ge", "6c", 0, 0, 0.1976], ["Ge", "6c", 0, 0, 0.389]], "relaxed_in": "r²SCAN", "before_relaxation": {"source": "a calculated one from the Alexandria database", "space_group": "R-3m", "cell": {"a": 3.85, "c": 25.768}, "sites": [["Ni", "6c", 0, 0, 0.1011], ["Pd", "3a", 0, 0, 0], ["Ge", "6c", 0, 0, 0.1977], ["Ge", "6c", 0, 0, 0.3875]]}}, "values": {"formation_energy_eV_per_atom": -0.224, "energy_above_hull_meV_per_atom": 46, "cohesive_energy_eV_per_atom": 4.36, "band_gap_eV": 0.0, "states_at_fermi_level_per_eV_per_atom": 0.3, "unenhanced_sommerfeld_coefficient_mJ_per_K2_per_mol_of_atoms": 0.7, "density_g_per_cm3": 8.03, "volume_Å3_per_atom": 15.19, "magnetic_order": "none", "dimensions_of_bonding": 3, "is_polar": false, "nearest_neighbours_Å": {"Ni–Ge": 2.37, "Ni–Pd": 2.57}, "neighbours": {"Ni": "7 Ge (3 at 2.37, 1 at 2.45 and 3 at 2.49 Å) and 1 Pd at 2.57 Å", "Pd": "2 Ni at 2.57 Å and 6 Ge at 2.61 Å", "Ge1": "4 Ni (3 at 2.37 and 1 at 2.45 Å) and 3 Ge at 2.70 Å", "Ge2": "3 Ni at 2.49 Å and 3 Pd at 2.61 Å"}, "shortest_distances_of_other_pairs_Å": {"Ni–Ni": 3.81, "Pd–Pd": 3.81}, "lowest_mixture_of_other_formulas": [{"formula": "NiGe", "space_group": "Pnma", "share_of_atoms": 0.571, "formation_energy_eV_per_atom": -0.263, "structure_is_from": "the Materials Project"}, {"formula": "PdGe", "space_group": "Pnma", "share_of_atoms": 0.286, "formation_energy_eV_per_atom": -0.418, "structure_is_from": "the Materials Project"}, {"formula": "Ge", "share_of_atoms": 0.143}], "energy_above_that_mixture_meV_per_atom": 46}, "notes_on_the_results": {"notes": ["The formation energy is relative to ferromagnetic fcc Ni, fcc Pd (ferromagnetic in r²SCAN, unlike the real metal; the moments lower that metal by about 10 meV per Pd atom) and diamond Ge.", "No lower state came from starting with parallel spins."]}, "run_times": {"relaxation_and_ground_state": ["The learned potential PET-OMat, first guess at the structure, which DFT may not use (7 atoms): 9 s on 4 vCPUs (AMD EPYC).", "r²SCAN single point, 5 runs (7 atoms): from 7 s (432 k-points, light settings) to 14 s (968 k-points) on 4 vCPUs (AMD EPYC), summing to 52 s.", "r²SCAN relaxation (7 atoms, 432 k-points, 6 steps): 18 s on 4 vCPUs (AMD EPYC).", "r²SCAN single point with band energies (7 atoms, 400 k-points, bands at 276 k-points): 10 s on 16 vCPUs (AMD EPYC).", "Together these used 7.9 vCPU-minutes."]}}